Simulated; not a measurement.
{"formula": "CuZnP2O7", "space_group": "C2", "property": "effective masses", "method": {"name": "r²SCAN without spin–orbit coupling or phonons, as the bare bands' conductivity masses, averaged over each edge's carriers at 300 K", "program": "The DFT code and BoltzTraP2 26.3.1", "known_error": "We have no test on magnets or on bands as narrow as its electrons' and holes', whose masses depend strongly on the functional, and whose real carriers often hop as small polarons."}, "notes": ["A carrier's mass is the harmonic mean over directions.", "The distance to the next band is the least at one k-point, among the states within 0.1 eV of the edge.", "The moments are held in their order, which a real crystal may have lost at 300 K. Another order, even of nearly the same energy, can halve or double a heavy mass.", "Values are capped at 50 mₑ. A heavier mass is only rough, and the interpolation's noise can make it far too light.", "The remaining notes are on the crystal's structure and ground state.", "r²SCAN can choose the wrong magnetic order, or give one to a crystal that really has none."], "caution": "Some of these results are doubtful; see the notes after them.", "structure": {"cell": {"a": 6.716, "b": 8.197, "c": 4.542, "beta": 107.5}, "sites": [["Cu", "2a", 0, 0, 0], ["Zn", "2a", 0, 0.6211, 0], ["P", "4c", 0.2077, 0.3075, 0.4075], ["O", "2b", 0, 0.2934, 0.5], ["O", "4c", 0.1181, 0.8123, 0.2824], ["O", "4c", 0.2175, 0.1541, 0.2217], ["O", "4c", 0.207, 0.4616, 0.227]], "relaxed_in": "r²SCAN", "starting_structure": "a calculated one from the Materials Project"}, "values": {"electron_mass_mₑ": 10, "electron_masses_by_direction_mₑ": {"along b": 5.8, "at 18° from [101]": 8.9, "at 4° from [10−1]": "over 50"}, "electron_density_of_states_mass_mₑ": 9.7, "effective_density_of_conduction_states_at_300_K_per_cm3": 7.5e+20, "distance_to_the_next_conduction_band_of_its_spin_eV": 3.35, "hole_mass_mₑ": 9.9, "hole_masses_by_direction_mₑ": {"at 8° from [10−1]": 5.0, "at 21° from the normal to the ab plane": 19, "along b": 21}, "hole_density_of_states_mass_mₑ": 12, "effective_density_of_valence_states_at_300_K_per_cm3": 1e+21, "distance_to_the_next_valence_band_of_its_spin_eV": 0.23}, "ground_state": {"method": "r²SCAN", "program": "dft", "energy_above_hull_meV_per_atom": 15, "magnetic_order": "antiferromagnetic"}, "notes_on_the_results": {"notes": ["Electrons: 5.76 mₑ along b, 8.95 at 18° from [101] and 99 at 4° from [10−1], with a harmonic mean of 10.2. Their density-of-states mass, with all bands and valleys, is 9.66 mₑ. At the edge's own wavevector, the next band of its spin lies 5.72 eV higher. Among the states within 0.1 eV of the edge, that vertical distance falls to about 3.35 eV.", "The gap of these bands, 1.43 eV, is well under HSE06's, 3.96, but HSE06 can overstate the gaps of such compounds, so either may be the nearer.", "The magnetic cell is twice as large as the crystal's primitive cell. That folds the bands, so the next band can be the same one, brought from another wavevector.", "The remaining notes are on the crystal's structure and ground state.", "The crystal lies 15 meV per atom above another structure of this formula, one from the Materials Project in space group P-1.", "Without a U, the gap in r²SCAN of a compound with moments on an open d shell can be several times too narrow."]}, "run_times": {"this_property": ["r²SCAN single point with band energies, 5 runs (22 atoms, 162 k-points, spin-polarised): from 22 s (bands at 1 k-point) to 2.1 min (bands at 320 k-points) on 16 vCPUs (AMD EPYC), summing to 5.9 min.", "BoltzTraP2, band interpolation and Boltzmann transport (22 atoms, 8 bands, 330 irreducible k-points): 4 s on 4 vCPUs (Intel Xeon).", "Together these used 94 vCPU-minutes."]}}